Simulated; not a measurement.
{"formula": "NaAlSi2O6", "space_group": "C2/c", "property": "large polarons", "method": {"name": "r²SCAN, by Fröhlich's model and Feynman's solution of it, from the band masses, the Born charges and the vibrations at Γ", "program": "dft", "known_error": "In our tests on six simple semiconductors and halides, the electrons' coupling lay within 20% of the value that follows from measurements in five (listed by Devreese, arXiv:cond-mat/0004497) and was half of it in CuCl (whose measured phonon we took from memory), and holes, edges of d or f bands and compounds of Pb, Bi or Po weren't tested."}, "notes": ["Masses are in electron masses, at the polar phonons' energy from each band edge, and α is the Fröhlich coupling. The model leaves out short-range forces, which can trap a carrier whatever its α.", "Here k is in the reciprocal vectors of the cell that is given.", "The remaining notes are on the crystal's structure and ground state.", "The gap in r²SCAN is typically 20 to 30% too narrow, by our tests."], "caution": "The crystal's structure or ground state is in some doubt; see the notes after the results.", "values": {"electron_frohlich_coupling": 1.91, "electron_polaron_binding_meV": 174, "electron_polaron_mass_m_e": 0.65, "hole_frohlich_coupling": 6.33, "hole_polaron_binding_meV": null, "hole_polaron_mass_m_e": null, "mean_longitudinal_polar_phonon_meV": 88}, "structure": {"cell": {"a": 9.431, "b": 8.562, "c": 5.228, "beta": 107.63}, "sites": [["Na", "4e", 0, 0.1995, 0.25], ["Al", "4e", 0, 0.5936, 0.25], ["Si", "8f", 0.2093, 0.0936, 0.7716], ["O", "8f", 0.1092, 0.4237, 0.1284], ["O", "8f", 0.1385, 0.2635, 0.7055], ["O", "8f", 0.1463, 0.0075, 0.9935]], "relaxed_in": "r²SCAN", "starting_structure": "a measured one from the Crystallography Open Database"}, "ground_state": {"method": "r²SCAN", "program": "dft", "energy_above_hull_meV_per_atom": 0, "magnetic_order": "none"}, "notes_on_the_results": {"notes": ["ε∞ is 2.73 and ε₀ is 7.07, and 1/ε∞ − 1/ε₀, as a mean over directions, is 0.225. The longitudinal polar modes that screen most lie between 46 and 144 meV. One mean stands for them only roughly.", "Electrons, at Γ: the conductivity mass is 0.45, and α uses ⟨√m⟩² = 0.44. Summed over the polar modes, α is 1.91, and with a mean phonon of 88 meV the length √(ħ/2mω) is 9.9 Å. The polaron is bound by 174 meV, and its mass is 0.65.", "Holes, at Γ: the conductivity mass is 5.8, and α uses ⟨√m⟩² = 4.9. Summed over the polar modes, α is 6.33, and with a mean phonon of 89 meV the length √(ħ/2mω) is 3.0 Å. The polaron is bound by 635 meV, and its mass is 61. With the band's anisotropy, the coupling adds to the polaron's mass, to first order, as α = 7.28 would in a round band. By direction and band, the masses run from about 1.4 to 8.5 or more, so one mass stands for them only roughly. The polaron's binding and mass count as no value, since so strongly coupled a carrier may well trap itself and hop, which a large polaron's model doesn't describe. Many carriers would lie further from the edge than the band was followed, so the conductivity mass and the polaron's mass are rough. Another valley at a point near k = (0.14, 0, 0.41), 0.09 eV further from the gap, is left out.", "Each band within 0.12 eV of an edge is calculated out to 0.4 Å⁻¹ from it, and interpolated smoothly between the calculated directions. The conductivity mass is from the carriers' mean squared speed in those bands, by Boltzmann's weights. Their kT is set to two fifths of the phonons' energy, so that a parabolic band's current would be carried at that energy.", "For the coupling and the range of masses, a band is taken as a parabola in each direction, which understates α and the polaron's mass where it flattens further out. Where it doesn't reach the phonons' energy, the parabola is fitted where it comes nearest to that, and is rough. In the coupling, a split-off band counts by its Boltzmann factor at 300 K, or is left out if it's over 0.04 eV away and flat in some direction. A polaron's mass is the conductivity mass times the factor that Feynman's whole solution gives for the ellipsoid that best fits its band.", "The remaining notes are on the crystal's structure and ground state.", "Learned potentials relaxed some other structures of this formula and put them higher, and DFT didn't calculate them, so one may still be lower."]}, "run_times": {"this_property": ["r²SCAN DFPT Γ-point phonons, permittivity and Born charges with their ground state (20 atoms, 48 k-points, further k-points of its own for the field's response): 67 s on 4 vCPUs (AMD EPYC 9R45).", "r²SCAN single point with band energies (20 atoms, 48 k-points, bands at 105 k-points): 10 s on 16 vCPUs (AMD EPYC).", "r²SCAN single point with band energies, 3 runs (20 atoms, 48 k-points): from 7 s (bands at 10 k-points) to 14 s (bands at 17 k-points) on 4 vCPUs (AMD EPYC), summing to 32 s.", "Together these used 9.3 vCPU-minutes."]}}